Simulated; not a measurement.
{"formula": "LaPdGeP", "space_group": "P4/nmm", "property": "orbital make-up of the electronic states", "method": {"name": "r²SCAN, with Löwdin's projections of the states", "program": "our DFT code", "known_error": "In our tests on 61 crystals, our DFT code and VASP agreed within 0.05 eV on a centre and 1 point on a share nine times in ten, but another choice of orbitals often changes a share by 10 to 60% of itself, and typically moves a centre by 0.1 eV, or by 0.3 for an early metal's d and 0.7 for a metal's p."}, "notes": ["Our DFT code projects the states on free atoms' orbitals, made orthogonal by Löwdin's method, and our own script averages over energy, so counts and shares are approximate.", "A shell's centre is the mean energy of the middle 80% of its filled states, over all its element's atoms, and its marks are the means around their 10% and 90% points. Its count includes its share of the bonds, so a formally empty shell has one too.", "Energies are from the Fermi level, and states are counted down to −12 eV, or −17 for La 5d, Ge 4s, Ge 4p and P 3p. A shell may have gaps between its marks, so its centre is a mean and needn't be a level. Weight in a distant band can pull a mark far out, and the centre too.", "Densities of states are of both spins, and are converged to about 5%, except beside narrow peaks and in dips. Those at the Fermi level are averaged over about 0.1 eV, so beside a steep edge they take in its tail.", "The rest of the states lies in shells that aren't named, such as most elements' outer s, or in no orbital, as between the atoms. Most metals' empty p shells aren't projected on, so their neighbours' counts and shares take in part of that weight.", "The d shell of La is wide enough to take in part of the neighbours' states, so its weight in the filled states and at the Fermi level can be too high.", "The f shell of La is empty in the free atom, so its count is mixed in from other states, and its weight in the filled states and at the Fermi level depends much on the projection."], "structure": {"origin_choice": 2, "cell": {"a": 4.221, "c": 9.65}, "sites": [["La", "2c", 0.25, 0.25, 0.3139], ["Pd", "2a", 0.75, 0.25, 0], ["Ge", "2c", 0.25, 0.25, 0.8628], ["P", "2c", 0.25, 0.25, 0.6241]], "relaxed_in": "r²SCAN", "starting_structure": "a calculated one from the Alexandria database"}, "values": {"filled_shells": {"La 5d": {"electrons_per_atom": 1.9, "centre_eV": null, "lower_mark_eV": null, "upper_mark_eV": -0.5}, "La 4f": {"electrons_per_atom": 0.2, "centre_eV": -1.67, "lower_mark_eV": -5.2, "upper_mark_eV": -0.2}, "Pd 4d": {"electrons_per_atom": 9.3, "centre_eV": -3.49, "lower_mark_eV": -5.1, "upper_mark_eV": -1.9}, "Ge 4s": {"electrons_per_atom": 1.4, "centre_eV": -9.13, "lower_mark_eV": -11.3, "upper_mark_eV": -3.1}, "Ge 4p": {"electrons_per_atom": 2.7, "centre_eV": -3.6, "lower_mark_eV": null, "upper_mark_eV": -0.6}, "P 3p": {"electrons_per_atom": 3.7, "centre_eV": -2.62, "lower_mark_eV": -5.0, "upper_mark_eV": -1.0}}, "states_at_the_fermi_level_per_eV_per_atom": 0.43, "mean_states_per_eV_per_atom_in_ranges_from_the_fermi_level": {"−1.5 to 0 eV": 0.43, "−0.3 to 0 eV": 0.5, "0 to 0.3 eV": 0.4, "0 to 1.5 eV": 0.31}, "shares_at_the_fermi_level_percent": {"La 5d": 25, "Ge 4p": 25, "Pd 4d": 23, "P 3p": 12, "La 4f": 5, "Ge 4s": 4, "the rest": 6}, "states_at_the_fermi_level_per_eV_per_atom_of_its_element": {"La 5d": 0.43, "La 4f": 0.087, "Pd 4d": 0.4, "Ge 4s": 0.061, "Ge 4p": 0.43, "P 3p": 0.21}}, "ground_state": {"method": "r²SCAN", "program": "our DFT code", "energy_above_hull_meV_per_atom": 47, "magnetic_order": "none"}, "notes_on_the_results": {"notes": ["Part of La 5d lies far down, among the s bands, which pull its lower mark down to −9.0 eV, and can pull its centre too, which comes out at −2.96 eV, so neither is given as a value.", "Part of Ge 4p lies far down, among the s bands, which pull its lower mark down to −6.9 eV, so that isn't given as a value.", "Within 1.5 eV of the Fermi level the density of states, per eV and atom and averaged over about 0.1 eV, is highest (0.61) at −0.35 eV. It stays above half of that from −0.93 to +0.83 eV. Within 1.5 eV of the Fermi level it is lowest (0.21) at +1.05 eV."]}, "run_times": {"this_property": ["Our DFT code, r²SCAN single point with density of states (8 atoms, 324 k-points, 1,792-point k-mesh for the density of states): 14 s on 16 vCPUs (AMD EPYC)."]}}